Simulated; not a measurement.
{"formula": "Hf2AlGe4", "space_group": "P-4m2", "property": "optical response and colour of a metal", "method": {"name": "r²SCAN", "program": "dft", "known_error": "In our tests on 21 metals, its reflectance near 633 nm missed the measured one by 4 percentage points in the median, but by 19 to 28 in copper, TiN and AuAl₂, and in an earlier test by 38 in VN."}, "notes": ["The spectrum is that of independent particles, without local fields or spin–orbit coupling. The free electrons' damping isn't calculated, but taken as 0.1 eV. The transitions between bands are smeared by 0.1 eV, and their lifetimes, which would smooth peaks and dips, are left out.", "A reflectance is a flat surface's at normal incidence, and the colour is that of its mirror reflection in daylight. They and ε are means over polarisations. The film is free-standing and has that mean ε, and the sunlight is AM1.5G. The sphere is far smaller than the wavelength, and a value for a range is a mean over photon energy.", "The lowest plasmon is taken as the first energy at which ε₁ rises through zero with an ε₂ under 2, or under 5 if that zero is sharp. The strongest peak of energy loss can lie far higher. Over 8 eV ε₁ often grazes zero, so the plasmon can be many eV wide, and another zero could have counted. Its energy hasn't been tested against measurement."], "structure": {"cell": {"a": 3.749, "c": 9.271}, "sites": [["Hf", "2g", 0, 0.5, 0.2671], ["Al", "1a", 0, 0, 0], ["Ge", "1c", 0.5, 0.5, 0.5], ["Ge", "1d", 0, 0, 0.5], ["Ge", "2g", 0, 0.5, 0.8211]], "relaxed_in": "r²SCAN", "starting_structure": "a calculated one from the Alexandria database"}, "values": {"unscreened_plasma_energy_of_free_electrons_eV": 3.89, "least_unscreened_plasma_energy_over_polarisations_eV": 2.27, "polarisation_of_plasmon_and_onset": "across c", "lowest_plasmon_eV": 17.87, "interband_onset_eV": null, "reflectance_percent": {"450 nm": 54, "550 nm": 53, "633 nm": 55, "650 nm": 55}, "permittivity_at_633_nm": {"ε1": 4.0, "ε2": 26}, "interband_ε2": {"0.5 eV": 29, "0.75 eV": 33, "1 eV": 48, "1.25 eV": 36, "1.5 eV": 29, "2 eV": 26, "3 eV": 18, "5 eV": 12}, "colour_CIELAB": {"L*": 78, "a*": 2, "b*": 0, "C*": 2}, "sunlight_absorbed_by_an_opaque_piece_percent": 42, "daylight_through_a_10_nm_film_percent": 19, "width_of_hyperbolic_range_eV": 0.03, "absorption_of_a_small_sphere_in_water_um2_per_um3": {"400 to 700 nm": 11, "700 to 1350 nm": 4.4}, "mean_interband_ε2_from_800_to_2500_nm": 36}, "ground_state": {"method": "r²SCAN", "program": "dft", "energy_above_hull_meV_per_atom": 87, "magnetic_order": "none"}, "notes_on_the_results": {"notes": ["The free electrons' plasma energy is 3.89 eV (4.5 across c and 2.3 along c). The plasmon is given for light polarised across c, where the crystal conducts best. That polarisation's ε₁ first rises through zero at 0.69 eV, but with an ε₂ of 34 that is too damped to count as a plasmon. The lowest zero that is sharp, or has little loss, is the plasmon at 17.87 eV.", "Up to 8 eV, the mean ε₂ of the transitions between bands has a local peak of 50 at 1.0 eV. For light polarised across c, the ε₂ of the transitions between bands is already over 1 at 0.3 eV, the lowest energy that is looked at, so no onset is given. A clear window, in which it stays under 1 just above the plasmon, is looked for only where the plasmon lies under 5 eV.", "At 633 nm, depending on the polarisation, it reflects 53% across c and 60% along c, a contrast of 7 points.", "The absorption of a small sphere of it in water has no strong, clear peak between 0.5 and 5 eV, but rises to 44 μm² per μm³ by 5 eV. The sphere's plasmon needs ε₁ near −3.5 and a small ε₂.", "From 2.24 eV to 3.80 eV, ε₁ is negative for one polarisation and positive for another, and that is the widest of several such stretches. But to count as hyperbolic it has to be larger in size than ε₂ in both, and no such range is 0.05 eV wide. Within that stretch it comes nearest at 2.68 eV, where ε is 3.5 + 20i across c and −3.4 + 23i along c."]}, "run_times": {"this_property": ["r²SCAN single point with independent-particle optics (7 atoms, 432 k-points, 105 bands, k·p interpolation between the k-points): 1.8 min on 4 vCPUs (Intel Xeon)."]}}